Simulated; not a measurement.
{"formula": "K2SbB3O8", "space_group": "P2_1/c", "property": "electric field gradients and quadrupole couplings", "method": {"name": "r²SCAN", "program": "dft", "known_error": "In our tests on 74 crystals, 83 quadrupole couplings of various elements lay typically 10% from the measured ones, and within 25% four times in five, though small ones can be far off."}, "notes": ["The gradients are for atoms at rest. Vzz is the tensor's principal value of largest size. A coupling is the size of eQVzz/h, for the isotope's tabulated quadrupole moment Q (Stone, IAEA, INDC(NDS)-0833, 2021). A site's number counts its element's sites in the structure's order.", "Spin–orbit coupling is left out, which can move the gradients at and beside Sb. In our tests it moved some heavy elements' by next to nothing, and Bi's in Bi₂Se₃ by over half.", "The remaining notes are on the crystal's structure and ground state.", "The gap in r²SCAN is typically 20 to 30% too narrow, by our tests."], "caution": "Some of these results are doubtful; see the notes after them.", "values": {"sites": {"K1": {"Vzz_1e21_V_per_m2": -3.02, "asymmetry": 0.78, "isotope": "39K", "quadrupole_coupling_size_MHz": 4.4, "highest_NQR_line_MHz": 2.42}, "K2": {"Vzz_1e21_V_per_m2": 1.61, "asymmetry": 0.91, "isotope": "39K", "quadrupole_coupling_size_MHz": 2.34, "highest_NQR_line_MHz": 1.32}, "Sb": {"Vzz_1e21_V_per_m2": -13.6, "asymmetry": 0.21, "Vzz_axis": "towards a neighbouring O", "isotope": "121Sb", "quadrupole_coupling_size_MHz": 179, "highest_NQR_line_MHz": 53.2}, "B1": {"Vzz_1e21_V_per_m2": -0.33, "asymmetry": 0.39, "isotope": "11B", "quadrupole_coupling_size_MHz": 0.32, "highest_NQR_line_MHz": 0.164}, "B2": {"Vzz_1e21_V_per_m2": 2.7, "asymmetry": 0.12, "isotope": "11B", "quadrupole_coupling_size_MHz": 2.65, "highest_NQR_line_MHz": 1.33}, "B3": {"Vzz_1e21_V_per_m2": 2.55, "asymmetry": 0.06, "isotope": "11B", "quadrupole_coupling_size_MHz": 2.5, "highest_NQR_line_MHz": 1.25}, "O1": {"Vzz_1e21_V_per_m2": 8.67, "asymmetry": 0.29, "isotope": "17O", "quadrupole_coupling_size_MHz": 5.37, "highest_NQR_line_MHz": 1.59}, "O2": {"Vzz_1e21_V_per_m2": 11.3, "asymmetry": 0.54, "isotope": "17O", "quadrupole_coupling_size_MHz": 7.02, "highest_NQR_line_MHz": 2.0}, "O3": {"Vzz_1e21_V_per_m2": 9.17, "asymmetry": 0.72, "isotope": "17O", "quadrupole_coupling_size_MHz": 5.68, "highest_NQR_line_MHz": 1.57}, "O4": {"Vzz_1e21_V_per_m2": 9.87, "asymmetry": 0.42, "isotope": "17O", "quadrupole_coupling_size_MHz": 6.11, "highest_NQR_line_MHz": 1.77}, "O5": {"Vzz_1e21_V_per_m2": -10.2, "asymmetry": 0.91, "isotope": "17O", "quadrupole_coupling_size_MHz": 6.33, "highest_NQR_line_MHz": 1.7}, "O6": {"Vzz_1e21_V_per_m2": 11.3, "asymmetry": 0.53, "isotope": "17O", "quadrupole_coupling_size_MHz": 7.02, "highest_NQR_line_MHz": 2.01}, "O7": {"Vzz_1e21_V_per_m2": 8.19, "asymmetry": 0.86, "isotope": "17O", "quadrupole_coupling_size_MHz": 5.07, "highest_NQR_line_MHz": 1.37}, "O8": {"Vzz_1e21_V_per_m2": 8.02, "asymmetry": 0.11, "isotope": "17O", "quadrupole_coupling_size_MHz": 4.96, "highest_NQR_line_MHz": 1.49}}}, "structure": {"cell": {"a": 5.909, "b": 11.09, "c": 10.973, "beta": 103.23}, "sites": [["K", "4e", 0.2015, 0.1006, 0.4073], ["K", "4e", 0.2512, 0.1039, 0.0165], ["Sb", "4e", 0.3684, 0.6758, 0.7161], ["B", "4e", 0.1005, 0.1585, 0.7068], ["B", "4e", 0.2404, 0.7356, 0.4424], ["B", "4e", 0.3257, 0.5354, 0.1966], ["O", "4e", 0.0114, 0.7418, 0.8948], ["O", "4e", 0.05, 0.6278, 0.7088], ["O", "4e", 0.1571, 0.0466, 0.646], ["O", "4e", 0.2687, 0.6542, 0.1732], ["O", "4e", 0.303, 0.6459, 0.532], ["O", "4e", 0.3111, 0.2157, 0.7818], ["O", "4e", 0.4176, 0.7085, 0.9002], ["O", "4e", 0.4567, 0.5, 0.7394]], "relaxed_in": "r²SCAN", "starting_structure": "a measured one from the Crystallography Open Database"}, "ground_state": {"method": "r²SCAN", "program": "dft", "energy_above_hull_meV_per_atom": 0, "magnetic_order": "none"}, "notes_on_the_results": {"notes": ["By Löwdin's projections, Sb's p orbital along the axis of Vzz holds 0.58 electrons, and the two across it 0.57 each on average. These counts move charge from anions to cations, so they compare only between sites with like neighbours, and to about 0.03 electron. In our tests an imbalance of under 0.2 electron followed the gradient poorly.", "Where the asymmetry is near 1, Vzz's sign and axis say little."]}, "run_times": {"this_property": ["r²SCAN single point with electric field gradients (56 atoms, 60 k-points): 37 s on 16 vCPUs (Intel Xeon).", "r²SCAN single point (56 atoms, 60 k-points): 55 s on 16 vCPUs (Intel Xeon).", "Together these used 25 vCPU-minutes."]}}